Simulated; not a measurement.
{"formula": "Mo2Ga2C", "space_group": "P6_3/mmc", "property": "electric field gradients and quadrupole couplings", "method": {"name": "r²SCAN", "program": "dft", "known_error": "In our tests on 74 crystals, 83 quadrupole couplings of various elements lay typically 10% from the measured ones, and within 25% four times in five, though small ones can be far off."}, "notes": ["The gradients are for atoms at rest. Vzz is the tensor's principal value of largest size. A coupling is the size of eQVzz/h, for the isotope's tabulated quadrupole moment Q (Stone, IAEA, INDC(NDS)-0833, 2021)."], "caution": "Some of these results are doubtful; see the notes after them.", "values": {"sites": {"Mo": {"Vzz_1e21_V_per_m2": -4.15, "asymmetry": 0.0, "isotope": "95Mo", "quadrupole_coupling_size_MHz": 2.21, "highest_NQR_line_MHz": 0.662}, "Ga": {"Vzz_1e21_V_per_m2": -14.4, "asymmetry": 0.0, "Vzz_axis": "along c (towards a neighbouring Ga)", "isotope": "69Ga", "quadrupole_coupling_size_MHz": 59.7, "highest_NQR_line_MHz": 29.9}, "C": {"Vzz_1e21_V_per_m2": 0.04}}}, "structure": {"cell": {"a": 3.048, "c": 17.961}, "sites": [["Mo", "4f", "1/3", "2/3", 0.0652], ["Ga", "4f", "1/3", "2/3", 0.6817], ["C", "2a", 0, 0, 0]], "relaxed_in": "r²SCAN", "starting_structure": "a calculated one from the Materials Cloud three-dimensional crystals database, as copied in the data set Massive Atomic Diversity"}, "ground_state": {"method": "r²SCAN", "program": "dft", "energy_above_hull_meV_per_atom": 22, "magnetic_order": "none"}, "notes_on_the_results": {"notes": ["By Löwdin's projections, Ga's p orbital along the axis of Vzz holds 0.88 electrons, and the two across it 0.58 each on average. These counts move charge from anions to cations, so they compare only between sites with like neighbours, and to about 0.03 electron. They can explain a change of tens of percent in a gradient, but no smaller one.", "At Mo and C, a coarser mesh of k-points may change the gradient by up to a quarter, or by 0.04 × 10²¹ V/m² where it is small.", "At C the asymmetry comes out as 0.00. Only Vzz is given as a value, and it shows only that the gradient is near zero, since in a metal so small a one may be mostly the k-mesh's noise."]}, "run_times": {"this_property": ["r²SCAN single point with electric field gradients (10 atoms, 3,645 k-points): 16 s on 16 vCPUs (Intel Xeon).", "r²SCAN single point with electric field gradients (10 atoms, 1,764 k-points): 27 s on 4 vCPUs (AMD EPYC).", "r²SCAN single point (10 atoms, 768 k-points): 10 s on 4 vCPUs (AMD EPYC).", "Together these used 6.7 vCPU-minutes."]}}